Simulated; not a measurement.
{"formula": "CeMnBr6", "space_group": "P-31m", "property": "electric field gradients and quadrupole couplings", "method": {"name": "r²SCAN+U+rVV10 (U = 1.7 eV on Mn)", "program": "dft", "known_error": "In our tests on 74 crystals, none a known magnet or with a U, 83 quadrupole couplings lay typically 10% from the measured ones, but small ones can be far off, and in four salts with nearly degenerate d orbitals Fe's Mössbauer splittings were mostly 1.6 to 3 times too large."}, "notes": ["The gradients are for atoms at rest. Vzz is the tensor's principal value of largest size. A coupling is the size of eQVzz/h, for the isotope's tabulated quadrupole moment Q (Stone, IAEA, INDC(NDS)-0833, 2021).", "Spin–orbit coupling is left out, which can move the gradients at and beside Ce. In our tests it moved some heavy elements' by next to nothing, and Bi's in Bi₂Se₃ by over half.", "The gradients are those of the magnetic state, whose order, uneven filling of the orbitals or slight distortion can give a site a gradient or an asymmetry that the structure's symmetry forbids. Where it makes a site's atoms differ, the largest is given. An NQR line leaves out the hyperfine field of that order, which would split it.", "The remaining notes are on the crystal's structure and ground state.", "r²SCAN leaves the 4f electron of trivalent Ce at the Fermi level, which can make an insulator a metal. A partly filled 4f shell has several states in r²SCAN, and a calculation can end in one that is up to 0.1 eV per atom above the lowest.", "In our tests on five chlorides and bromides, the gap in r²SCAN with a U was up to 1.5 eV too narrow.", "r²SCAN+U+rVV10 can choose the wrong magnetic order, or give one to a crystal that really has none."], "caution": "The crystal's structure or ground state is in some doubt; see the notes after the results.", "structure": {"cell": {"a": 6.645, "c": 6.858}, "sites": [["Ce", "1a", 0, 0, 0], ["Mn", "1b", 0, 0, 0.5], ["Br", "6k", 0.3223, 0, 0.2614]], "relaxed_in": "r²SCAN+U+rVV10 (U = 1.7 eV on Mn)", "starting_structure": "a calculated one from the Alexandria database"}, "values": {"sites": {"Ce": {"Vzz_1e21_V_per_m2": null}, "Mn": {"Vzz_1e21_V_per_m2": -0.64, "asymmetry": 0.0, "isotope": "55Mn", "quadrupole_coupling_size_MHz": 5.15, "highest_NQR_line_MHz": 1.54}, "Br": {"Vzz_1e21_V_per_m2": -13.1, "asymmetry": 0.74, "Vzz_axis": "at right angles to c", "isotope": "79Br", "quadrupole_coupling_size_MHz": 98.1, "highest_NQR_line_MHz": 53.4}}}, "ground_state": {"method": "r²SCAN+U+rVV10", "program": "dft", "energy_above_hull_meV_per_atom": 54, "magnetic_order": "ferromagnetic", "kind_of_order_is_decided_in_this_method": false}, "notes_on_the_results": {"notes": ["In 10²¹ V/m², Vzz comes out as −9.03 (asymmetry 0.00) at Ce. That isn't given as a value, since the f shell may be partly filled, and this calculation can't be relied on for which of its orbitals are filled.", "By Löwdin's projections, Br's p orbital along the axis of Vzz holds 1.86 electrons, and the two across it 1.75 each on average. These counts move charge from anions to cations, so they compare only between sites with like neighbours, and to about 0.03 electron. In our tests an imbalance of under 0.2 electron followed the gradient poorly.", "The remaining notes are on the crystal's structure and ground state.", "The crystal's relaxation began in space group C2/m with 8 atoms in the primitive cell, and ended within 0.03 Å of the higher symmetry of space group P-31m.", "The magnetic order is undecided, since the lowest states are too close to rank with confidence.", "Its Ce comes out tetravalent, with no moment, which is doubtful in a compound without N, O, F or Cl: in our tests Ce was trivalent in all 30 such compounds that had a gap and a measured structure, though most of their formulas ask for that. So the real crystal, if it exists, may have moments on Ce, and then a narrower gap or none, whatever the method's usual error."]}, "run_times": {"this_property": ["r²SCAN+U+rVV10 single point with electric field gradients (8 atoms, 144 k-points, spin-polarised): 30 s on 16 vCPUs (Intel Xeon).", "r²SCAN+U+rVV10 single point (8 atoms, 144 k-points, spin-polarised): 46 s on 16 vCPUs (Intel Xeon).", "Together these used 20 vCPU-minutes."]}}